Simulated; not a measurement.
{"formula": "Na5AlS4", "space_group": "P2_1/m", "property": "band gap", "method": {"name": "HSE06, without phonons or spin–orbit coupling, but for the values that name the coupling", "program": "dft", "known_error": "In our tests on 150 semiconductors to which it gave 1 to 4 eV, HSE06 missed the measured gap by 0.3 eV on average, and was up to about 1 eV too narrow in ionic ones."}, "notes": ["Coordinates of k are in the reciprocal axes of the conventional cell."], "caution": "The crystal's structure or ground state is in some doubt; see the notes after the results.", "values": {"band_gap_eV": 3.82, "gap_type": "indirect, but nearly direct", "valence_top_at": "zone-boundary point k = (0.5, 0, 0)", "conduction_bottom_at": "Γ", "least_direct_gap_eV": 3.84, "least_direct_gap_at": "Γ", "band_gap_with_spin_orbit_eV": 3.82}, "structure": {"cell": {"a": 6.704, "b": 8.573, "c": 7.681, "beta": 91.36}, "sites": [["Na", "2a", 0, 0, 0], ["Na", "2e", 0.0383, 0.25, 0.4658], ["Na", "2e", 0.3299, 0.25, 0.8456], ["Na", "4f", 0.3476, 0.5289, 0.3348], ["Al", "2e", 0.6423, 0.25, 0.1827], ["S", "2e", 0.3032, 0.25, 0.1883], ["S", "2e", 0.7505, 0.25, 0.904], ["S", "4f", 0.2354, 0.5314, 0.6782]], "relaxed_in": "r²SCAN", "starting_structure": "a guess, made by putting other elements into another crystal's structure, and relaxing or resizing it with learned potentials"}, "ground_state": {"method": "r²SCAN", "program": "dft", "energy_above_hull_meV_per_atom": 9, "band_gap_eV": 3.38, "magnetic_order": "none"}, "notes_on_the_results": {"notes": ["Spin–orbit coupling doesn't change the gap in r²SCAN on this structure, and so is taken not to change HSE06's.", "The remaining notes are on the crystal's structure and ground state.", "The crystal lies 9 meV per atom above another structure of this formula, one from OQMD in space group Pbca."]}, "run_times": {"this_property": ["HSE06 single point with band energies (20 atoms, 16 k-points, bands at 5 k-points): 27 s on 16 vCPUs (Intel Xeon).", "r²SCAN+SOC single point with band energies (20 atoms, 24 k-points, with a search for the band edges over many further k-points): 16 s on 16 vCPUs (Intel Xeon).", "Together these used 11 vCPU-minutes.", "Of these, the runs added for a study of the band edges with spin–orbit coupling (methods run: r²SCAN+SOC) used 4.3 vCPU-minutes.", "A calculation may also rest on runs that weren't added for it."]}}